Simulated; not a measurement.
{"series": "Loss of H from MH2(OMe) as a radical, in the gas", "what_changes": "the central atom, M", "about": "These values are gathered from the members' own records, and the series may have further members that aren't given here. A pair of members is compared in the methods that have both. The methods disagree on it if two put it in opposite orders, each by more than any stated margin, and it's otherwise too close to tell if one is within that margin. Signs are counted likewise. A percentage is null where the mean size is within the margin. Agreement between methods doesn't show that they're right.", "quantities": [{"quantity": "the reaction's enthalpy at 298 K, in kJ/mol", "methods_and_checks": ["Single points, in Gaussian bases, on PBE0-D3(BJ) structures, with shared vibrational and spin–orbit terms. CCSD(T) is in a triple-zeta basis, with MP2's correction to quadruple zeta. A member may never have been made. The check that follows covers only the members that are marked as within it. On 36 measured main-group bond enthalpies (nearly all to H, halogens or alkyls, and none of them to Ga or In), ωB97M-V is off by a mean of 10 kJ/mol (3.1%), and passes the marks that were set beforehand."], "members": [{"member": "BH2(OMe)", "ωB97M-V": 440.0, "PBE0-D3(BJ)": 418.0, "r²SCAN-D4": 415.1, "ωB97M(2)": 437.0, "CCSD(T)": 435.6}, {"member": "AlH2(OMe)", "ωB97M-V": 359.8, "PBE0-D3(BJ)": 332.5, "r²SCAN-D4": 335.8, "ωB97M(2)": 355.5, "CCSD(T)": 355.5}, {"member": "GaH2(OMe)", "ωB97M-V": 332.6, "PBE0-D3(BJ)": 318.5, "r²SCAN-D4": 320.6, "ωB97M(2)": 334.3, "CCSD(T)": 338.4}, {"member": "InH2(OMe)", "ωB97M-V": 296.2, "PBE0-D3(BJ)": 278.8, "r²SCAN-D4": 278.4, "ωB97M(2)": 293.2, "CCSD(T)": 294.2}], "agreement": {"margin": 4.0, "all methods": {"on_each_member's_sign": {"agree": 4, "disagree": 0}, "on_each_pair's_order": {"agree": 6, "disagree": 0}}, "PBE0-D3(BJ) against ωB97M-V": {"on_each_member's_sign": {"agree": 4, "disagree": 0}, "on_each_pair's_order": {"agree": 6, "disagree": 0}, "mean_difference": -20.2, "mean_absolute_difference_as_percent_of_the_mean_size": 5.7, "mean_absolute_difference_in_changes_between_members_as_percent_of_their_mean_size": 9.6}, "r²SCAN-D4 against ωB97M-V": {"on_each_member's_sign": {"agree": 4, "disagree": 0}, "on_each_pair's_order": {"agree": 6, "disagree": 0}, "mean_difference": -19.7, "mean_absolute_difference_as_percent_of_the_mean_size": 5.5, "mean_absolute_difference_in_changes_between_members_as_percent_of_their_mean_size": 9.8}, "ωB97M(2) against ωB97M-V": {"on_each_member's_sign": {"agree": 4, "disagree": 0}, "on_each_pair's_order": {"agree": 6, "disagree": 0}, "mean_difference": -2.15, "mean_absolute_difference_as_percent_of_the_mean_size": 0.8, "mean_absolute_difference_in_changes_between_members_as_percent_of_their_mean_size": 3.9}, "CCSD(T) against ωB97M-V": {"on_each_member's_sign": {"agree": 4, "disagree": 0}, "on_each_pair's_order": {"agree": 6, "disagree": 0}, "mean_difference": -1.23, "mean_absolute_difference_as_percent_of_the_mean_size": 1.2, "mean_absolute_difference_in_changes_between_members_as_percent_of_their_mean_size": 7.2}}}, {"quantity": "the length of the bond that breaks, in Å", "methods_and_checks": ["Relaxed in PBE0-D3(BJ), in the DFT code. On 33 measured gas-phase bond lengths, PBE0-D3(BJ) is off by a mean of 0.009 Å (0.5%), and passes the marks that were set beforehand."], "members": [{"member": "BH2(OMe)", "PBE0-D3(BJ)": 1.203}, {"member": "AlH2(OMe)", "PBE0-D3(BJ)": 1.584}, {"member": "GaH2(OMe)", "PBE0-D3(BJ)": 1.549}, {"member": "InH2(OMe)", "PBE0-D3(BJ)": 1.714}]}]}